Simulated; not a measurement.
{"formula": "ScNiAl5", "space_group": "P4/mmm", "property": "electric field gradients and quadrupole couplings", "method": {"name": "r²SCAN", "program": "our DFT code", "known_error": "In our tests on 74 crystals, 83 quadrupole couplings of various elements lay typically 10% from the measured ones, and within 25% four times in five, though small ones can be far off."}, "notes": ["The gradients are for atoms at rest. Vzz is the tensor's principal value of largest size. A coupling is the size of eQVzz/h, for the isotope's tabulated quadrupole moment Q (Stone, IAEA, INDC(NDS)-0833, 2021). A site's number counts its element's sites in the structure's order.", "The gradient at Ni is less sure than the known error says. In our repeats of gradients over 0.3 × 10²¹ V/m² that passed our other checks, our DFT code's and VASP's sizes differed by over a quarter at 17 of 48 sites of Ni and 12 of 44 of Ir, against 4% of all others."], "caution": "Some of these results are doubtful; see the notes after them.", "structure": {"cell": {"a": 4.12, "c": 6.622}, "sites": [["Sc", "1a", 0, 0, 0], ["Ni", "1b", 0, 0, 0.5], ["Al", "1c", 0.5, 0.5, 0], ["Al", "4i", 0, 0.5, 0.301]], "relaxed_in": "r²SCAN", "starting_structure": "a calculated one from the Open Quantum Materials Database"}, "values": {"sites": {"Sc": {"Vzz_1e21_V_per_m2": -0.29, "asymmetry": 0.0, "isotope": "45Sc", "quadrupole_coupling_size_MHz": 1.53, "highest_NQR_line_MHz": 0.327}, "Ni": {"Vzz_1e21_V_per_m2": 0.34, "asymmetry": 0.0, "isotope": "61Ni", "quadrupole_coupling_size_MHz": 1.31, "highest_NQR_line_MHz": 0.656}, "Al1": {"Vzz_1e21_V_per_m2": 1.42, "asymmetry": 0.0, "Vzz_axis": "along c", "isotope": "27Al", "quadrupole_coupling_size_MHz": 5.03, "highest_NQR_line_MHz": 1.51}, "Al2": {"Vzz_1e21_V_per_m2": 3.44, "asymmetry": 0.38, "Vzz_axis": "at right angles to c", "isotope": "27Al", "quadrupole_coupling_size_MHz": 12.2, "highest_NQR_line_MHz": 3.56}}}, "ground_state": {"method": "r²SCAN", "program": "our DFT code", "energy_above_hull_meV_per_atom": 11, "magnetic_order": "none"}, "notes_on_the_results": {"notes": ["By Löwdin's projections, Al1's p orbital along the axis of Vzz holds 0.71 electrons, and the two across it 0.81 each on average; Al2's p orbital along the axis of Vzz holds 0.61 electrons, and the two across it 0.82 each on average. These counts move charge from anions to cations, so they compare only between sites with like neighbours, and to about 0.03 electron. In our tests such counts followed large changes of a gradient, but not always those of about 10%.", "At Sc and Ni, a coarser mesh of k-points may change the gradient by up to a quarter, or by 0.04 × 10²¹ V/m² where it is small."]}, "run_times": {"this_property": ["Our DFT code, r²SCAN single point with electric field gradients (7 atoms, 3,528 k-points): 10 s on 16 vCPUs (AMD EPYC).", "Our DFT code, r²SCAN single point with electric field gradients (7 atoms, 1,620 k-points): 14 s on 4 vCPUs (AMD EPYC).", "Our DFT code, r²SCAN single point (7 atoms, 720 k-points): 11 s on 4 vCPUs (AMD EPYC).", "Together these used 4.3 vCPU-minutes."]}}